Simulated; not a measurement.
{"formula": "Y2NiIn8", "space_group": "P4/mmm", "property": "electron–phonon coupling and superconductivity", "method": {"name": "Harmonic phonons and their coupling to the electrons by linear response in r²SCAN, without spin–orbit coupling, and then the isotropic Eliashberg equations, with an assumed μ* of 0.13, the conventional value (arXiv:cond-mat/9604124), which we take at the phonons' root mean square energy", "program": "dft", "known_error": "In our tests on 39 superconductors it gave 0.3 to 5.5 times the measured transition temperature, and typically 1.3 times, on 20 its λ was typically 1.5 times the value inferred from experiment, and a few metals that hardly superconduct, or don't, got transitions of up to 12 K."}, "notes": ["The mesh of phonons stands for a supercell 12 Å wide. The electrons' smearing of 0.4 eV, with which the phonons were calculated, can hide a weak charge-density wave. For the sums over the Fermi surface, the phonons and their coupling were interpolated onto a much denser mesh.", "A transition temperature of zero means that none was found down to 0.1 K.", "Our own script gets the gap at 0 K, which is Δ and not 2Δ, from the isotropic transition by Mitrović's fit, the coherence length from that gap, and the penetration depth from λ and the plasma energy, as means over directions for a crystal without defects."], "caution": "Some of these results are doubtful; see the notes after them.", "structure": {"cell": {"a": 4.591, "c": 12.023}, "sites": [["Y", "2g", 0, 0, 0.3084], ["Ni", "1a", 0, 0, 0], ["In", "2e", 0, 0.5, 0.5], ["In", "2h", 0.5, 0.5, 0.306], ["In", "4i", 0, 0.5, 0.1207]], "relaxed_in": "r²SCAN", "starting_structure": "a calculated one from the Open Quantum Materials Database"}, "values": {"electron_phonon_coupling_lambda": 0.37, "lambda_by_the_element_that_moves": {"Y": 0.07, "Ni": 0.03, "In": 0.28}, "three_lowest_branches_share_of_lambda_percent": 14, "most_strongly_coupled_share_of_the_zone_that_gives_half_of_lambda_percent": 46, "superconducting_temperature_K": 0.1, "superconducting_temperature_at_other_mu_star_K": {"0.10": 0.3, "0.16": 0}, "superconducting_temperature_anisotropic_K": 0.12, "superconducting_temperature_by_mcmillans_formula_K": 0.12, "superconducting_temperature_by_allen_and_dynes_formula_K": 0.12, "superconducting_gap_meV": 0.016, "london_penetration_depth_nm": 47, "coherence_length_nm": 7100, "sommerfeld_coefficient_with_phonon_enhancement_mJ_per_K2_per_mol_of_formula_units": 14, "states_of_both_spins_at_fermi_level_per_eV_per_atom": 0.4, "plasma_energy_eV": 4.9, "root_mean_square_fermi_speed_1e6_m_per_s": 0.73, "coupling_weighted_logarithmic_mean_phonon_energy_meV": 11, "coupling_weighted_root_mean_square_phonon_energy_meV": 14, "lambda_times_mean_square_phonon_energy_meV2": 68, "phonon_energy_below_which_half_of_lambda_lies_meV": 12, "highest_phonon_energy_meV": 23}, "ground_state": {"method": "r²SCAN", "program": "dft", "energy_above_hull_meV_per_atom": 0, "magnetic_order": "none"}, "notes_on_the_results": {"notes": ["The anisotropic transition temperature is from equations that let the gap vary over the Fermi surface, and follow the density of states away from the Fermi level. At a quarter of that temperature, the middle 90% of the states at the Fermi level have gaps of 0.014 to 0.020 meV, a spread of 35% of their mean. With a transition under 1 K, that spread is unsure, and isn't among the values.", "With an eighth of the points on the mesh for the Fermi surface, λ comes out within 1%, and the transition within 0.1 K. The full mesh's density of states is within 3% of the converged one. The phonons' own mesh wasn't refined. The phonons were calculated directly at none of the wavevectors that would double the primitive cell, so an instability there could be missed."]}, "run_times": {"this_property": ["r²SCAN single point, 2 runs (11 atoms): 4 s (36 k-points) and 16 s (384 k-points) on 4 vCPUs.", "r²SCAN relaxation (11 atoms, 144 k-points, 2 steps): 10 s on 4 vCPUs (Intel Xeon 6975P-C).", "r²SCAN DFPT electron–phonon coupling with its ground state, Boltzmann resistivity and Eliashberg equations (11 atoms, 243 k-points, 9-point q-mesh, 4,608-point fine k- and q-mesh): 20 min on 60 vCPUs (Intel Xeon).", "Together these used 20 vCPU-hours."]}}